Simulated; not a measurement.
{"formula": "MnN2O2", "space_group": "P2_1/m", "property": "relaxed structure and formation energy", "method": {"name": "r²SCAN+rVV10", "program": "dft", "known_error": "On layered crystals in our tests, it missed measured formation enthalpies by 0.08 eV per atom and volumes by 1.9% on average. Its competing phases and elements may have used any of our builds. Put on one zero, their energies agreed within 0.13 meV per atom in nine of ten, but about one magnetic run in fifty ended in another state."}, "notes": ["A learned potential took the relaxation's first steps, and DFT finished it. No distortion of lower symmetry was looked for, except any that an order of spins or orbitals brings, so the crystal may be unstable against one.", "The hull is built from a list of measured and predicted phases of these elements, in the same method. Most of those were relaxed by a learned potential and then loosely by DFT, which in a few left the potential's cell as it was.", "In our tests the cohesive energies of 22 transition metals missed by 0.4 eV per atom on average, and a compound carries its elements' errors in proportion.", "A label such as N1 counts that element's sites, in the structure's order.", "Its gap is called direct or indirect in the zone of the magnetic cell, which is twice as large as the crystal's primitive cell and folds its bands.", "Without a U, the gap in r²SCAN+rVV10 of a compound with moments on an open d shell can be several times too narrow.", "r²SCAN+rVV10 can choose the wrong magnetic order, or give one to a crystal that really has none."], "caution": "Some of these results are doubtful; see the notes after them.", "structure": {"cell": {"a": 4.908, "b": 2.889, "c": 10.897, "beta": 91.15}, "sites": [["Mn", "2e", 0.2502, 0.25, 0.0006], ["N", "2e", 0.2474, 0.25, 0.4358], ["N", "2e", 0.2506, 0.25, 0.3356], ["O", "2e", 0.5895, 0.25, 0.0864], ["O", "2e", 0.913, 0.25, 0.9133]], "relaxed_in": "r²SCAN+rVV10", "before_relaxation": {"source": "a calculated one from the Alexandria database", "space_group": "C2/m", "cell": {"a": 5.181, "b": 2.99, "c": 9.333, "beta": 91.54}, "sites": [["Mn", "2a", 0, 0, 0], ["N", "4i", 0.0021, 0, 0.5596], ["O", "4i", 0.3285, 0, 0.8999]]}}, "values": {"formation_energy_eV_per_atom": -1.17, "energy_above_hull_meV_per_atom": 96, "cohesive_energy_eV_per_atom": 4.92, "band_gap_eV": 2.41, "gap_is_direct": false, "least_direct_gap_eV": 2.53, "density_g_per_cm3": 2.47, "volume_Å3_per_atom": 15.45, "magnetic_order": "antiferromagnetic", "kind_of_order_is_decided_in_this_method": false, "net_moment_μB_per_formula_unit": 0.0, "dimensions_of_bonding": 2, "is_polar": false, "nearest_neighbours_Å": {"N–N": 1.09, "Mn–O": 1.89}, "neighbours": {"Mn": "6 O (2 at 1.89 and 4 at 1.91 Å) [MnO₆ octahedron, angles 82 to 99°]", "N1": "1 N at 1.09 Å", "N2": "1 N at 1.09 Å", "O1": "3 Mn (1 at 1.89 and 2 at 1.91 Å)", "O2": "3 Mn (1 at 1.89 and 2 at 1.91 Å)"}, "shortest_distances_of_other_pairs_Å": {"Mn–Mn": 2.85}, "lowest_mixture_of_other_formulas": [{"formula": "MnO2", "space_group": "P4_2/mnm", "share_of_atoms": 0.6, "formation_energy_eV_per_atom": -2.078, "structure_is_from": "the Materials Project"}, {"formula": "N2", "space_group": "P4_2/mnm", "share_of_atoms": 0.4, "formation_energy_eV_per_atom": -0.047, "structure_is_from": "the Materials Project"}], "energy_above_that_mixture_meV_per_atom": 96}, "notes_on_the_results": {"notes": ["The crystal's relaxation began in space group C2/m with 5 atoms in the primitive cell, and didn't keep that symmetry.", "Through its 6 O, Mn shares edges with 6 Mn. That count leaves out N.", "The strongest bonds, judged by their lengths, form layers and separate N₂ groups, and the shortest contact between those is N–N at 2.89 Å. That joins two of one kind of part, and not parts of different kinds.", "The formation energy is relative to antiferromagnetic δ-Mn (lower in r²SCAN+rVV10 than its usual form), N₂ molecules and O₂ molecules.", "Another structure of this formula, one from Alexandria in space group P-3m1, lies 18 meV per atom above the crystal.", "The magnetic order is undecided, since the lowest states are too close to rank with confidence.", "The gap depends on the order: in r²SCAN+rVV10 and on the same k-points, another state, with a net moment of 3.0 μB per formula unit, has a gap that is 0.35 eV narrower."]}, "run_times": {"relaxation_and_ground_state": ["The learned potential PET-OMat, first guess at the structure, which DFT may not use (5 atoms): 10 s on 4 vCPUs (AMD EPYC).", "r²SCAN+rVV10 single point, 17 runs: from 4 s (5 atoms, 98 k-points, light settings) to 14 s (20 atoms, 24 k-points, spin-polarised, light settings) on 4 vCPUs (AMD EPYC), summing to 2.2 min.", "r²SCAN+rVV10 single point, 7 runs (spin-polarised, light settings): from 6 s (10 atoms, 240 k-points) to 10 s (20 atoms, 108 k-points) on 16 vCPUs (AMD EPYC), summing to 51 s.", "r²SCAN+rVV10 relaxation (5 atoms, 128 k-points, spin-polarised, 9 steps): 15 s on 4 vCPUs (AMD EPYC).", "r²SCAN+rVV10 relaxation, 19 runs (spin-polarised): from 5 s (10 atoms, 128 k-points, 2 steps) to 38 s (20 atoms, 48 k-points, 19 steps) on 16 vCPUs (AMD EPYC), summing to 3.9 min.", "r²SCAN+rVV10 single point with band energies, 3 runs (20 atoms, 192 k-points, spin-polarised): from 17 s (bands at 24 k-points) to 26 s (bands at 92 k-points) on 16 vCPUs (AMD EPYC), summing to 68 s.", "Together these used 1.7 vCPU-hours."]}}